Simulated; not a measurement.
{"material": "amorphous Sr₀.₆Hf₀.₄O₁.₄ on SiGe", "family": "amorphous insulators on silicon, germanium and other cubic channels", "design": {"channel": "SiGe", "host": "Sr", "guest": "Hf", "share": 0.4, "nitrogen": 0}, "what": "one periodic stack of amorphous Sr₀.₆Hf₀.₄O₁.₄ and SiGe(001), with two interfaces", "formula": "Hf20Sr30Ge44O86Si44", "method": "A stack is periodic, with two abrupt interfaces on SiGe(001), and has no native oxide, interlayer, hydrogen or fixed charge. The insulator has just enough extra anions to take the electrons of the faces' cut bonds. The channel is an unstrained, ordered cell of eight atoms, and not a random alloy. The insulator was melted and quenched between the faces by the learned potential PET-MAD, with every mass set to 25 u, under restraints that keep the channel whole, its back bonds free of anions, the anions apart and the film unpolarised. Then r²SCAN relaxed it for up to about eight steps at one k-point, with the channel's inner planes held, and lined up the two sides by the potentials at their atoms. The insulator's edges are medians over 6 cells of the glass alone, which PET-MAD quenched and r²SCAN relaxed. They are from PBE0 with 1/ε∞ of exact exchange, in one snapshot of PET-MAD's zero-point and 300 K vibrations. The channel's edges are HSE06's at r²SCAN's lattice, with the valence edge raised as spin–orbit coupling raises r²SCAN's. The code is our DFT code, but for the channel's lattice and spin–orbit shift and the glass's ε∞, which are VASP's.", "check_against_measurements": {"summary": "This method failed its check, against internal photoemission from one group on 12 channels and photoemission from seven groups on silicon. Between channels, a change in the insulator's conduction edge over the channel's valence edge was 0.68 eV off (root mean square), where 0.5 was allowed and predicting no change gives 0.70. A change of insulator was 0.69 eV off for electrons, against 0.64, and 0.87 for holes, against 0.92. Without silica, both were about twice as far off as predicting no change. Against internal photoemission, the conduction edges of insulators other than silica lay 0.5 eV too low on silicon, on average, and 0.5 eV too high on germanium. Barriers for holes were 0.7 eV too high on average, and Al₂O₃'s and HfO₂'s on silicon 0.9 to 2.3 eV too high. Nine of the alloy channels weren't compared, SiGe among them. The channel's gap, which the barrier for electrons subtracts, is unchecked, as are the density, the permittivity and the bonds.", "properties": {}}, "caveats": ["The potential feels no long-range field, and it sets where the ions near the interface end up, and so the interface's dipole. Melting eight pairs again in r²SCAN moved their mean barriers by up to 0.7 eV, and the standard errors leave that out.", "A stack has a gap if r²SCAN gives it over 0.3 eV at its one k-point. The others are averaged in, and the mean is unsound if they are the majority.", "By our own rule, a cell is partly crystallised if its cations' strongest Bragg peak is over half a perfect crystal's. Glassy ones have 0.15 to 0.4 of it, and some lie between.", "The hybrid's gaps of these glasses can miss those of real films by about 2 eV either way. Silica's is 9.9 eV against a measured 8.9 (Afanas'ev and Stesmans, 2000)."], "this_stack": {"electron_barrier_ev": 1.558, "hole_barrier_ev": 3.131, "r2scan_gap_at_one_k_point_ev": 0.814}, "mean_of_all_stacks": {"electron_barrier_ev": 1.91, "hole_barrier_ev": 2.78, "percent_with_a_gap": 100.0}, "partly_crystallised": false, "strongest_bragg_peak_of_the_cations": 0.384, "mean_atom_of_the_channel_faces": {"bonds_to_insulator_anions": 2.125, "bonds_to_insulator_cations": 0.0, "bonds_along_the_face": 0.0, "share_with_under_four_bonds": 0.0}, "largest_force_left_ev_angstrom": 0.064, "quench_ps": 14.4, "structure_from_learned_potential": {"lattice_angstrom": [[11.106, 0.0, 0.0], [0.0, 11.106, 0.0], [0.0, 0.0, 34.122]], "sites_fractional": [["Si", 0.076, 0.9871, 0.4251], ["Ge", 0.2243, 0.2229, 0.4093], ["Si", 0.9813, 0.4771, 0.4101], ["Ge", 0.269, 0.7525, 0.4022], ["Si", 0.4834, 0.9618, 0.4087], ["Ge", 0.7762, 0.2574, 0.4028], ["Si", 0.5336, 0.516, 0.4088], ["Ge", 0.7403, 0.7255, 0.4037], ["Si", 0.1205, 0.3724, 0.3682], ["Ge", 0.3791, 0.1145, 0.3695], ["Si", 0.121, 0.8747, 0.3679], ["Ge", 0.3904, 0.6124, 0.3653], ["Si", 0.627, 0.3738, 0.3664], ["Ge", 0.898, 0.1014, 0.3688], ["Si", 0.625, 0.8724, 0.3653], ["Ge", 0.8864, 0.6157, 0.3658], ["Si", 0.9999, 0.2453, 0.3267], ["Ge", 0.2456, 0.9995, 0.3262], ["Si", 0.0032, 0.7502, 0.3264], ["Ge", 0.2467, 0.4972, 0.3267], ["Si", 0.5009, 0.2473, 0.3275], ["Ge", 0.7494, 0.005, 0.3262], ["Si", 0.5032, 0.748, 0.3251], ["Ge", 0.7483, 0.4994, 0.3249], ["Si", 0.1223, 0.125, 0.2848], ["Ge", 0.3778, 0.375, 0.2848], ["Si", 0.1223, 0.625, 0.2848], ["Ge", 0.3778, 0.875, 0.2848], ["Si", 0.6223, 0.125, 0.2848], ["Ge", 0.8778, 0.375, 0.2848], ["Si", 0.6223, 0.625, 0.2848], ["Ge", 0.8778, 0.875, 0.2848], ["Si", 0.0027, 0.0, 0.2441], ["Ge", 0.2472, 0.25, 0.2441], ["Si", 0.0027, 0.5, 0.2441], ["Ge", 0.2472, 0.75, 0.2441], ["Si", 0.5027, 0.0, 0.2441], ["Ge", 0.7472, 0.25, 0.2441], ["Si", 0.5027, 0.5, 0.2441], ["Ge", 0.7472, 0.75, 0.2441], ["Si", 0.1223, 0.375, 0.2034], ["Ge", 0.3778, 0.125, 0.2034], ["Si", 0.1223, 0.875, 0.2034], ["Ge", 0.3778, 0.625, 0.2034], ["Si", 0.6223, 0.375, 0.2034], ["Ge", 0.8778, 0.125, 0.2034], ["Si", 0.6223, 0.875, 0.2034], ["Ge", 0.8778, 0.625, 0.2034], ["Si", 0.0027, 0.25, 0.1627], ["Ge", 0.2472, 0.0, 0.1627], ["Si", 0.0027, 0.75, 0.1627], ["Ge", 0.2472, 0.5, 0.1627], ["Si", 0.5027, 0.25, 0.1627], ["Ge", 0.7472, 0.0, 0.1627], ["Si", 0.5027, 0.75, 0.1627], ["Ge", 0.7472, 0.5, 0.1627], ["Si", 0.1223, 0.125, 0.1221], ["Ge", 0.3778, 0.375, 0.1221], ["Si", 0.1223, 0.625, 0.1221], ["Ge", 0.3778, 0.875, 0.1221], ["Si", 0.6223, 0.125, 0.1221], ["Ge", 0.8778, 0.375, 0.1221], ["Si", 0.6223, 0.625, 0.1221], ["Ge", 0.8778, 0.875, 0.1221], ["Si", 0.0096, 0.9999, 0.0806], ["Ge", 0.2432, 0.2483, 0.0792], ["Si", 0.0086, 0.4997, 0.0826], ["Ge", 0.247, 0.7502, 0.0793], ["Si", 0.5023, 0.9984, 0.078], ["Ge", 0.7501, 0.2445, 0.0822], ["Si", 0.5011, 0.4976, 0.0822], ["Ge", 0.7444, 0.757, 0.0827], ["Si", 0.1198, 0.3795, 0.0383], ["Ge", 0.3773, 0.1291, 0.0363], ["Si", 0.1356, 0.8876, 0.0387], ["Ge", 0.3826, 0.6203, 0.0396], ["Si", 0.6197, 0.3669, 0.0439], ["Ge", 0.8907, 0.1371, 0.0407], ["Si", 0.6304, 0.8784, 0.0368], ["Ge", 0.8927, 0.6411, 0.0477], ["Si", 0.9649, 0.2992, 0.9984], ["Ge", 0.2765, 0.0658, 0.972], ["Si", 0.9916, 0.7777, 0.0039], ["Ge", 0.2674, 0.4741, 0.9949], ["Si", 0.4893, 0.2732, 0.9973], ["Ge", 0.7852, 0.0007, 0.9971], ["Si", 0.5442, 0.7094, 0.0034], ["Ge", 0.7552, 0.5085, 0.0159], ["O", 0.2094, 0.4555, 0.9463], ["O", 0.799, 0.7736, 0.4489], ["O", 0.9259, 0.9401, 0.9043], ["O", 0.5969, 0.6964, 0.9006], ["Sr", 0.5229, 0.0399, 0.5434], ["Hf", 0.1102, 0.0519, 0.8245], ["Hf", 0.06, 0.7327, 0.6787], ["Sr", 0.3384, 0.862, 0.4893], ["O", 0.5206, 0.3328, 0.6825], ["O", 0.0898, 0.136, 0.4203], ["O", 0.7939, 0.0615, 0.5999], ["Sr", 0.7949, 0.743, 0.9317], ["Sr", 0.7554, 0.9939, 0.455], ["O", 0.4575, 0.6102, 0.6784], ["O", 0.7325, 0.4004, 0.7248], ["O", 0.0237, 0.523, 0.453], ["Sr", 0.2536, 0.4826, 0.4574], ["Hf", 0.252, 0.3273, 0.9009], ["O", 0.7419, 0.8129, 0.605], ["O", 0.4915, 0.9732, 0.8722], ["O", 0.8805, 0.8669, 0.9885], ["O", 0.9587, 0.696, 0.8856], ["O", 0.2114, 0.6947, 0.7099], ["O", 0.6168, 0.4964, 0.6215], ["O", 0.0305, 0.6976, 0.9667], ["Sr", 0.0803, 0.3776, 0.6507], ["O", 0.0065, 0.2526, 0.9552], ["O", 0.5443, 0.2177, 0.9572], ["O", 0.139, 0.0096, 0.9517], ["O", 0.0398, 0.2073, 0.8035], ["Hf", 0.4472, 0.4499, 0.6434], ["O", 0.7063, 0.9283, 0.5219], ["O", 0.8311, 0.0056, 0.7248], ["O", 0.9038, 0.3989, 0.8038], ["O", 0.7627, 0.8887, 0.8522], ["O", 0.9268, 0.7076, 0.7172], ["Sr", 0.7449, 0.2916, 0.9292], ["O", 0.266, 0.258, 0.4588], ["O", 0.3757, 0.4492, 0.885], ["Sr", 0.68, 0.6899, 0.5021], ["O", 0.6303, 0.8526, 0.6804], ["O", 0.4052, 0.3115, 0.6075], ["Hf", 0.4548, 0.6084, 0.8811], ["O", 0.2825, 0.4264, 0.6778], ["O", 0.5077, 0.614, 0.8279], ["O", 0.6397, 0.1517, 0.7532], ["O", 0.2478, 0.0514, 0.7904], ["Sr", 0.6479, 0.6348, 0.7157], ["O", 0.525, 0.0102, 0.4516], ["O", 0.3666, 0.5812, 0.604], ["O", 0.8969, 0.3226, 0.6138], ["O", 0.9968, 0.2501, 0.5372], ["O", 0.728, 0.2195, 0.4515], ["Sr", 0.3041, 0.2627, 0.5476], ["O", 0.4652, 0.7579, 0.9677], ["O", 0.8768, 0.1652, 0.8804], ["O", 0.3002, 0.1986, 0.941], ["Hf", 0.7512, 0.0192, 0.8924], ["O", 0.876, 0.3786, 0.4206], ["O", 0.2463, 0.0656, 0.691], ["O", 0.6603, 0.9167, 0.9315], ["O", 0.4778, 0.5083, 0.7481], ["O", 0.7449, 0.5026, 0.5313], ["Sr", 0.006, 0.5148, 0.9233], ["O", 0.0614, 0.9107, 0.7209], ["Sr", 0.1554, 0.8089, 0.9168], ["O", 0.4022, 0.2624, 0.7581], ["Sr", 0.1981, 0.2426, 0.7469], ["Hf", 0.5695, 0.3305, 0.7449], ["Hf", 0.9416, 0.8279, 0.847], ["O", 0.2147, 0.4748, 0.7604], ["Hf", 0.8324, 0.8951, 0.5599], ["O", 0.632, 0.1574, 0.8867], ["O", 0.8602, 0.4058, 0.985], ["O", 0.2936, 0.0386, 0.5373], ["Hf", 0.3206, 0.6261, 0.5509], ["Sr", 0.107, 0.1018, 0.4988], ["O", 0.9816, 0.9998, 0.5532], ["Sr", 0.2839, 0.9041, 0.7393], ["Sr", 0.0223, 0.7456, 0.4804], ["O", 0.3062, 0.4718, 0.5247], ["O", 0.5898, 0.3504, 0.8033], ["O", 0.8508, 0.4133, 0.8831], ["Sr", 0.4706, 0.119, 0.8043], ["O", 0.1121, 0.8924, 0.8544], ["O", 0.967, 0.9669, 0.4559], ["O", 0.47, 0.4547, 0.4457], ["Sr", 0.7248, 0.3112, 0.659], ["Hf", 0.004, 0.0955, 0.9214], ["O", 0.0695, 0.8801, 0.6446], ["O", 0.3896, 0.9875, 0.9424], ["Sr", 0.5559, 0.4288, 0.5524], ["Hf", 0.6732, 0.9662, 0.6359], ["Sr", 0.864, 0.37, 0.4941], ["O", 0.6298, 0.6178, 0.4251], ["O", 0.473, 0.7013, 0.5349], ["Hf", 0.4957, 0.851, 0.9178], ["O", 0.6383, 0.0944, 0.6751], ["Hf", 0.9038, 0.861, 0.7527], ["Hf", 0.9442, 0.1701, 0.5863], ["O", 0.1139, 0.1556, 0.8787], ["O", 0.2007, 0.7512, 0.538], ["Sr", 0.5865, 0.8214, 0.8149], ["O", 0.0233, 0.2052, 0.701], ["O", 0.4974, 0.9382, 0.7601], ["O", 0.508, 0.2406, 0.525], ["O", 0.7195, 0.8255, 0.7582], ["Sr", 0.725, 0.4881, 0.8284], ["O", 0.8132, 0.0856, 0.952], ["O", 0.1117, 0.3971, 0.8715], ["O", 0.9637, 0.9667, 0.8], ["Sr", 0.8441, 0.5809, 0.5915], ["Hf", 0.0776, 0.0457, 0.6782], ["Sr", 0.5019, 0.239, 0.4572], ["O", 0.4023, 0.3863, 0.9884], ["Hf", 0.9676, 0.3085, 0.8497], ["Sr", 0.4254, 0.1495, 0.6574], ["O", 0.5169, 0.9738, 0.6112], ["Hf", 0.6474, 0.9814, 0.7276], ["O", 0.2298, 0.6987, 0.4493], ["O", 0.3692, 0.22, 0.8671], ["Sr", 0.8616, 0.2105, 0.7549], ["Sr", 0.0115, 0.5554, 0.7681], ["Sr", 0.3835, 0.4262, 0.8084], ["O", 0.9275, 0.7286, 0.7985], ["Sr", 0.5285, 0.7243, 0.6208], ["Hf", 0.4636, 0.1287, 0.9059], ["O", 0.0204, 0.595, 0.6445], ["O", 0.1902, 0.9512, 0.4522], ["O", 0.0827, 0.131, 0.6213], ["O", 0.888, 0.7398, 0.5396], ["O", 0.6582, 0.6188, 0.9876], ["O", 0.3558, 0.7483, 0.8924], ["Hf", 0.3229, 0.5459, 0.718], ["O", 0.3963, 0.8474, 0.4181], ["Sr", 0.1651, 0.9234, 0.5822]]}, "structure_after_r2scan": {"lattice_angstrom": [[11.106, 0.0, 0.0], [0.0, 11.106, 0.0], [0.0, 0.0, 34.122]], "sites_fractional": [["Si", 0.0847, 0.9885, 0.4232], ["Ge", 0.2231, 0.2237, 0.4092], ["Si", 0.9808, 0.4755, 0.4082], ["Ge", 0.2723, 0.7532, 0.4019], ["Si", 0.4851, 0.9613, 0.4081], ["Ge", 0.7763, 0.256, 0.4015], ["Si", 0.5337, 0.514, 0.407], ["Ge", 0.7392, 0.7256, 0.4029], ["Si", 0.1209, 0.3705, 0.3673], ["Ge", 0.3783, 0.1147, 0.3699], ["Si", 0.1258, 0.8722, 0.3675], ["Ge", 0.3897, 0.6118, 0.3647], ["Si", 0.6279, 0.3716, 0.3657], ["Ge", 0.8955, 0.0984, 0.3683], ["Si", 0.6258, 0.8724, 0.3647], ["Ge", 0.8857, 0.6172, 0.3653], ["Si", 0.9974, 0.2435, 0.3264], ["Ge", 0.2465, 0.9991, 0.3258], ["Si", 0.0035, 0.7509, 0.326], ["Ge", 0.2461, 0.4964, 0.3259], ["Si", 0.5001, 0.247, 0.327], ["Ge", 0.7483, 0.0042, 0.3251], ["Si", 0.5024, 0.7482, 0.3247], ["Ge", 0.7484, 0.499, 0.3245], ["Si", 0.1223, 0.125, 0.2848], ["Ge", 0.3778, 0.375, 0.2848], ["Si", 0.1223, 0.625, 0.2848], ["Ge", 0.3778, 0.875, 0.2848], ["Si", 0.6223, 0.125, 0.2848], ["Ge", 0.8778, 0.375, 0.2848], ["Si", 0.6223, 0.625, 0.2848], ["Ge", 0.8778, 0.875, 0.2848], ["Si", 0.0027, 0.0, 0.2441], ["Ge", 0.2472, 0.25, 0.2441], ["Si", 0.0027, 0.5, 0.2441], ["Ge", 0.2472, 0.75, 0.2441], ["Si", 0.5027, 0.0, 0.2441], ["Ge", 0.7472, 0.25, 0.2441], ["Si", 0.5027, 0.5, 0.2441], ["Ge", 0.7472, 0.75, 0.2441], ["Si", 0.1223, 0.375, 0.2034], ["Ge", 0.3778, 0.125, 0.2034], ["Si", 0.1223, 0.875, 0.2034], ["Ge", 0.3778, 0.625, 0.2034], ["Si", 0.6223, 0.375, 0.2034], ["Ge", 0.8778, 0.125, 0.2034], ["Si", 0.6223, 0.875, 0.2034], ["Ge", 0.8778, 0.625, 0.2034], ["Si", 0.0027, 0.25, 0.1627], ["Ge", 0.2472, 0.0, 0.1627], ["Si", 0.0027, 0.75, 0.1627], ["Ge", 0.2472, 0.5, 0.1627], ["Si", 0.5027, 0.25, 0.1627], ["Ge", 0.7472, 0.0, 0.1627], ["Si", 0.5027, 0.75, 0.1627], ["Ge", 0.7472, 0.5, 0.1627], ["Si", 0.1223, 0.125, 0.1221], ["Ge", 0.3778, 0.375, 0.1221], ["Si", 0.1223, 0.625, 0.1221], ["Ge", 0.3778, 0.875, 0.1221], ["Si", 0.6223, 0.125, 0.1221], ["Ge", 0.8778, 0.375, 0.1221], ["Si", 0.6223, 0.625, 0.1221], ["Ge", 0.8778, 0.875, 0.1221], ["Si", 0.0103, 0.0001, 0.0802], ["Ge", 0.2428, 0.2488, 0.0796], ["Si", 0.0058, 0.5025, 0.0828], ["Ge", 0.2447, 0.7529, 0.0796], ["Si", 0.5005, 0.9998, 0.0778], ["Ge", 0.7486, 0.2467, 0.0825], ["Si", 0.4984, 0.4988, 0.0822], ["Ge", 0.7436, 0.7584, 0.0827], ["Si", 0.12, 0.3822, 0.0393], ["Ge", 0.3782, 0.1342, 0.0361], ["Si", 0.1411, 0.8937, 0.037], ["Ge", 0.3811, 0.6247, 0.0398], ["Si", 0.6191, 0.3697, 0.0438], ["Ge", 0.8903, 0.1403, 0.0411], ["Si", 0.6289, 0.8798, 0.0364], ["Ge", 0.8927, 0.6449, 0.0469], ["Si", 0.9651, 0.3027, 0.9995], ["Ge", 0.2748, 0.0684, 0.9735], ["Si", 0.9933, 0.7831, 0.0043], ["Ge", 0.2686, 0.4765, 0.9967], ["Si", 0.488, 0.2793, 0.9978], ["Ge", 0.7859, 0.0027, 0.9981], ["Si", 0.5421, 0.7121, 0.0028], ["Ge", 0.7532, 0.5124, 0.0174], ["O", 0.2079, 0.4614, 0.948], ["O", 0.7978, 0.7725, 0.4484], ["O", 0.9241, 0.9464, 0.9035], ["O", 0.5964, 0.7032, 0.8986], ["Sr", 0.5222, 0.0367, 0.5422], ["Hf", 0.1055, 0.0583, 0.8258], ["Hf", 0.0525, 0.7397, 0.6799], ["Sr", 0.3367, 0.8653, 0.4884], ["O", 0.516, 0.3405, 0.6823], ["O", 0.0858, 0.1387, 0.4182], ["O", 0.7882, 0.0656, 0.599], ["Sr", 0.7925, 0.7479, 0.9331], ["Sr", 0.7636, 0.9936, 0.4546], ["O", 0.4516, 0.6167, 0.6772], ["O", 0.7291, 0.4076, 0.7242], ["O", 0.0232, 0.5219, 0.4513], ["Sr", 0.2542, 0.4852, 0.456], ["Hf", 0.2505, 0.3352, 0.9027], ["O", 0.736, 0.8174, 0.605], ["O", 0.4897, 0.9814, 0.8726], ["O", 0.8826, 0.8724, 0.9882], ["O", 0.9508, 0.6999, 0.8854], ["O", 0.2057, 0.7007, 0.7099], ["O", 0.6142, 0.5034, 0.6206], ["O", 0.0296, 0.7047, 0.9662], ["Sr", 0.0711, 0.3802, 0.6523], ["O", 0.0052, 0.2575, 0.9558], ["O", 0.5431, 0.2229, 0.9577], ["O", 0.138, 0.0154, 0.9514], ["O", 0.034, 0.2139, 0.8045], ["Hf", 0.444, 0.4563, 0.6425], ["O", 0.7092, 0.9293, 0.5212], ["O", 0.8267, 0.0143, 0.7251], ["O", 0.8995, 0.408, 0.8056], ["O", 0.7588, 0.8988, 0.8516], ["O", 0.9186, 0.7159, 0.7181], ["Sr", 0.7431, 0.296, 0.9314], ["O", 0.2633, 0.2611, 0.4585], ["O", 0.3702, 0.4597, 0.8853], ["Sr", 0.6775, 0.6925, 0.5018], ["O", 0.6264, 0.8594, 0.6806], ["O", 0.4082, 0.3167, 0.6062], ["Hf", 0.4498, 0.6185, 0.8812], ["O", 0.2779, 0.4329, 0.6757], ["O", 0.4952, 0.6254, 0.8275], ["O", 0.6354, 0.1617, 0.7527], ["O", 0.2428, 0.0603, 0.7914], ["Sr", 0.6435, 0.6453, 0.7158], ["O", 0.5301, 0.0094, 0.4508], ["O", 0.3649, 0.5863, 0.6023], ["O", 0.8914, 0.3263, 0.6129], ["O", 0.9896, 0.2491, 0.5361], ["O", 0.7293, 0.2182, 0.4504], ["Sr", 0.3042, 0.2644, 0.5463], ["O", 0.4644, 0.7553, 0.9659], ["O", 0.8739, 0.1727, 0.8813], ["O", 0.2976, 0.2026, 0.9421], ["Hf", 0.7488, 0.0263, 0.8929], ["O", 0.8744, 0.3787, 0.4187], ["O", 0.2406, 0.0709, 0.6914], ["O", 0.6594, 0.9212, 0.9317], ["O", 0.4717, 0.517, 0.747], ["O", 0.7413, 0.5032, 0.5305], ["Sr", 0.004, 0.5207, 0.925], ["O", 0.0565, 0.9167, 0.7215], ["Sr", 0.1531, 0.8156, 0.9172], ["O", 0.3987, 0.2716, 0.7588], ["Sr", 0.1934, 0.2479, 0.7485], ["Hf", 0.5654, 0.3411, 0.7451], ["Hf", 0.9373, 0.8346, 0.8478], ["O", 0.2088, 0.4795, 0.759], ["Hf", 0.8311, 0.8957, 0.5604], ["O", 0.6298, 0.1647, 0.8876], ["O", 0.8605, 0.4082, 0.9866], ["O", 0.2897, 0.0405, 0.5369], ["Hf", 0.321, 0.6305, 0.5492], ["Sr", 0.1059, 0.1021, 0.4981], ["O", 0.9804, 0.0008, 0.554], ["Sr", 0.2794, 0.9111, 0.7407], ["Sr", 0.0163, 0.7402, 0.4799], ["O", 0.3117, 0.4753, 0.5233], ["O", 0.5886, 0.3648, 0.8029], ["O", 0.8482, 0.4198, 0.885], ["Sr", 0.4681, 0.129, 0.8049], ["O", 0.1097, 0.8952, 0.8539], ["O", 0.9796, 0.9579, 0.455], ["O", 0.4694, 0.4528, 0.444], ["Sr", 0.7202, 0.315, 0.6593], ["Hf", 0.0019, 0.1009, 0.9225], ["O", 0.062, 0.8861, 0.6451], ["O", 0.3894, 0.992, 0.9436], ["Sr", 0.5538, 0.4264, 0.552], ["Hf", 0.6677, 0.9712, 0.6355], ["Sr", 0.8602, 0.3705, 0.4924], ["O", 0.6292, 0.6166, 0.4233], ["O", 0.4703, 0.7123, 0.534], ["Hf", 0.4945, 0.8584, 0.9182], ["O", 0.6325, 0.1009, 0.6742], ["Hf", 0.8983, 0.8693, 0.7537], ["Hf", 0.9392, 0.1721, 0.5859], ["O", 0.1101, 0.16, 0.8792], ["O", 0.1977, 0.7531, 0.5376], ["Sr", 0.5806, 0.8307, 0.8156], ["O", 0.0184, 0.2113, 0.702], ["O", 0.4925, 0.9486, 0.7601], ["O", 0.5068, 0.2382, 0.5241], ["O", 0.7137, 0.8358, 0.7585], ["Sr", 0.7237, 0.4992, 0.8312], ["O", 0.8119, 0.0885, 0.9525], ["O", 0.1092, 0.4017, 0.8731], ["O", 0.959, 0.9744, 0.8007], ["Sr", 0.8366, 0.5778, 0.5919], ["Hf", 0.0718, 0.0513, 0.679], ["Sr", 0.5021, 0.2375, 0.456], ["O", 0.4035, 0.3926, 0.9866], ["Hf", 0.9642, 0.3153, 0.8512], ["Sr", 0.4195, 0.1575, 0.6578], ["O", 0.5115, 0.9757, 0.6107], ["Hf", 0.6436, 0.9895, 0.7274], ["O", 0.2269, 0.7035, 0.4491], ["O", 0.3688, 0.2293, 0.8684], ["Sr", 0.8559, 0.2202, 0.7563], ["Sr", 0.0053, 0.5613, 0.7685], ["Sr", 0.3795, 0.4373, 0.8082], ["O", 0.9212, 0.7355, 0.799], ["Sr", 0.5246, 0.7299, 0.6201], ["Hf", 0.4611, 0.136, 0.907], ["O", 0.0126, 0.5994, 0.6471], ["O", 0.2074, 0.9697, 0.4481], ["O", 0.0759, 0.1368, 0.6221], ["O", 0.8839, 0.7398, 0.54], ["O", 0.656, 0.621, 0.9876], ["O", 0.3536, 0.7592, 0.8918], ["Hf", 0.3167, 0.552, 0.7166], ["O", 0.4025, 0.8435, 0.4178], ["Sr", 0.1634, 0.9247, 0.5827]]}, "definitions": "The barrier for holes is the channel's valence edge less the insulator's, and that for electrons is the insulator's conduction edge less the channel's. By our own rule, the glass's valence edge passes over one filled level for every 20 anions, which in oxides usually puts it 0.2 to 0.7 eV under the highest, and with nitrogen can put it further. Its conduction edge passes over up to as many empty levels that are spread over fewer than ten atoms.", "run_times": ["r²SCAN and HSE06 on the channel's crystal in our DFT code (8 atoms): 40 s on 16 vCPUs (AMD EPYC).", "melt, quench and vibrations of the glass with PET-MAD, 6 runs (101 atoms): 1,459 to 1,551 s each on 4 vCPUs (AMD EPYC).", "r²SCAN relaxation of the glass in our DFT code, 6 runs (101 atoms): 190 to 636 s each on 16 vCPUs (AMD EPYC, Intel Xeon).", "levels of the glass in our DFT code, once with HSE06 and twice with dielectric-dependent PBE0, 6 runs (101 atoms): 449 to 887 s each on 16 vCPUs (AMD EPYC, Intel Xeon).", "melt and quench of the insulator on the channel with PET-MAD, 10 runs (224 atoms): 531 to 1,020 s each on 16 vCPUs (AMD EPYC, Intel Xeon).", "r²SCAN relaxation of the stack in our DFT code, 10 runs (224 atoms): 263 to 1,300 s each on 16 vCPUs (AMD EPYC, Intel Xeon)."]}